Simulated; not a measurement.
{"film": "amorphous GeSe₂", "gas": "O₂", "method": "Plane-wave PAW DFT in VASP 6.6.1, at Γ, in fixed periodic cells with one neutral molecule or atom of the gas. The learned potential PET-MAD-S 1.6, with D3, proposed the sites and paths, and chose the optimiser's steps. It knows no spin, so it was shown N₂ in place of O₂. The search can therefore miss places where O₂ takes an electron from the film or reacts with it. Any structure here was then relaxed on r²SCAN+rVV10's own forces, with a cutoff of 400 eV and VASP's standard PAW datasets for most non-metals. Those settings also gave the vibrations, and leave multiple bonds such as N₂'s about 1% too long. Energies are single points at those structures, with more accurate datasets and a cutoff of 600 eV, in r²SCAN+rVV10, rev-vdW-DF2, PBE0-D3(BJ) and r²SCAN. The last lacks long-range dispersion, and any of them may prefer another site or path than the first's. O₂ is held in its triplet. Energies have no zero-point or thermal term, unless they say so.", "cells": "The film is modelled by 6 periodic cells, with no surface, which were chosen from 10 for a low energy and a wide gap. First a learned NEP potential quenched them from the melt at a median of about 0.5 K/ps under 0.3 GPa, and the learned PET-MAD-S 1.6 annealed those. r²SCAN, in an earlier build of our DFT code, then aged each by keeping whichever of over 100 local disturbances lowered it, and r²SCAN+rVV10 relaxed it to zero stress. This case tried 5 of them, with their atoms relaxed again in VASP.", "check_against_measurements": "This case has no verdict of its own. r²SCAN+rVV10's medians, with zero-point energy, were compared with measurements by marks that were set beforehand. Plain, melt-quenched amorphous SiO₂ passes, against silica glass. For He, Ne, H₂, O₂, Ar and N₂ the barriers to diffusion are off by 0.11 eV (14%) on average, and the permeabilities, at 200 to 1,000 °C, by a factor of 5. With Kr too, the permeabilities' activation energies are off by 0.16 eV (19%). Ar's barriers are too high, and O₂'s and N₂'s too low. SiO₂ of ordinary density that was built by bond switching is too open: its permeabilities are about 30 times too high, and their activation energies just miss their mark of 25%. A looser set of four barriers to diffusion, whose real films may differ from these cells, is off by 44%, and misses its mark of 35%. He's in amorphous ZrSiO₄ is within 1%, and water's is too low by under 10% in SiO₂ and by about a quarter in porous SiCOH, but H₂'s in hydrogenated carbon is six times too high. Against membranes that probably have pores or defects, with no mark, the activation energies of He and H₂ in SiC:H are six to eight times too high, and in the most methylated SiCOH, He's is about 20% too high and CO₂'s a third of the measured one. So a deposited film may pass a gas far more easily than these cells do.", "known_errors": "These are of the barrier to permeation in r²SCAN+rVV10, with percentages of the values' mean size. A case's cells scatter by 0.42 eV (37%) on average, as a standard deviation, so a median of five is itself rough. In cells of 22 films, nearly all of light elements, eight k-points or single points in a second code (our DFT code) each moved it by under 0.01 eV (under 1%) on average. Relaxing at the final settings moved it by 0.02 eV (1%), mostly through one cell that fell by a fifth. In the learned potential, eight copies of the cell with one molecule lowered it by 0.04 eV (3%) on average, and by up to 0.12 eV, in the 20 that converged. A harder search from another seed gave the same value, to 0.03 eV, in 24 of 28 cells, a lower one in two, a higher one in one, and no path in one. ", "film_alone": {"atoms_in_a_cell": {"Ge": 34, "Se": 68}, "density_g_per_cm3": 4.17, "median_gap_at_Γ_eV": {"r²SCAN+rVV10": 1.17, "rev-vdW-DF2": 0.94, "PBE0-D3(BJ)": 2.36, "r²SCAN": 1.17}}, "definitions": "A cell's path is the lowest that was found on which the gas can go on without end, in any one direction, through the periodic film. A window is a narrow place between two voids, and a top is a maximum of the energy along a path. The barrier to permeation is the highest top's energy minus the free gas's, and is negative where the whole path lies below that. The barrier to diffusion is that top's energy minus the cell's lowest site's, for a gas that has come to equilibrium among the sites. The gas has to stay whole, with no new covalent bond, though it may bind to a metal's ion, and H₂O, NH₃, HF and H₂ to any cation. Nothing here includes pinholes, cracks, grain boundaries, pores wider than a cell or transport after a reaction, any of which can carry far more in a real film. The potential searched the windows, dropping any hop in which the gas reacts, and it alone shows that a path joins up. DFT converged those of its tops that could be the highest, and their rivals, and then relaxed to both sides of the highest. A ring is a loop of the film's bonds at that top. The gas is followed in straight lines from the top to the minima on both sides, and may cross the smallest ring well before or after the top, which counts only if that ring is still whole. A larger ring is also named if one was found around the gas at the top. A top's lowest vibration is taken for the one along the path, and is left out. The gas's vibrations are harmonic, with the film held. One whose force constant is negative or under 0.05 eV/Å² is listed as soft, and is raised to that wherever it's used. The film's strain energy is that of its atoms as they stand, with the gas taken away, minus the relaxed film's. Two of the film's atoms count as bonded up to 0.33 Å beyond their covalent radii's sum, but not a metal to a metal, Si or Ge, nor two cations that only share an edge. A bond is listed as broken or made only if their distance also changes by more than 0.5 Å.", "cells_with_a_value": 5, "median_barrier_to_permeation_eV": {"r²SCAN+rVV10": 0.4, "rev-vdW-DF2": 0.43, "PBE0-D3(BJ)": 0.52, "r²SCAN": 0.6}, "methods_with_dispersion_agree_on_that": {"on_the_sign": true, "spread_eV": 0.12, "as_a_percent_of_r²SCAN+rVV10's": 30}, "median_barrier_to_diffusion_eV": {"r²SCAN+rVV10": 0.66, "rev-vdW-DF2": 0.69, "PBE0-D3(BJ)": 0.7, "r²SCAN": 0.68}, "r²SCAN+rVV10's_medians_with_the_gas's_zero-point_energy_eV": {"permeation": 0.42, "diffusion": 0.67}, "rough_permeability": {"about": "By transition-state theory at each cell's highest top alone: (kT/h) × (q_top/q_gas) × exp(−E/kT) × L²/(3V) ÷ RT. E is the barrier to permeation with no zero-point energy, L the path's repeat and V the cell's volume. q_top is the partition function of the gas's vibrations there, less the lowest, and q_gas the free ideal gas's in a unit volume, both from the bottoms of their wells. Every method takes r²SCAN+rVV10's vibrations. For a dilute gas, the flux through a film is this times the difference in pressure, divided by the thickness. It leaves out other paths and tops, tunnelling, the film's own motion and any change in the film on heating. It's therefore uncertain by a power of ten at best, and by many where the barrier is high, the film is cold or the cells differ.", "median_log10_of_mol_per_m_s_Pa": {"25 °C": {"r²SCAN+rVV10": -22.0, "rev-vdW-DF2": -22.5, "PBE0-D3(BJ)": -24.0, "r²SCAN": -25.5}, "200 °C": {"r²SCAN+rVV10": -19.2, "rev-vdW-DF2": -19.6, "PBE0-D3(BJ)": -20.5, "r²SCAN": -21.4}, "400 °C": {"r²SCAN+rVV10": -17.8, "rev-vdW-DF2": -18.0, "PBE0-D3(BJ)": -18.7, "r²SCAN": -19.3}}, "r²SCAN+rVV10's_in_each_cell": {"25 °C": [-25.7, -22.0, -21.2, -22.3, -19.2], "200 °C": [-21.7, -19.2, -18.8, -19.4, -17.5], "400 °C": [-19.6, -17.8, -17.6, -17.8, -16.5]}}, "by_cell": {"cell 1": {"search": "The potential tried 84 windows and relaxed 63 hops among 55 sites, in 51,628 force calls. The path repeats after 14.3 Å. DFT was run at 2 of its 4 tops, and at 4 of rival paths. It found a dip beside the highest, and so searched on beyond that.", "highest_top": {"energy_above_the_free_gas_eV": {"r²SCAN+rVV10": 0.61, "rev-vdW-DF2": 0.46, "PBE0-D3(BJ)": 0.77, "r²SCAN": 0.85}, "r²SCAN+rVV10": {"it_is": "the highest of a few structures that were relaxed across the path, as no saddle converged near the proposed one", "zero-point_energy_above_the_free_gas's_eV": 0.03, "gas's_wavenumbers_per_cm": [90, 120, 180, 190, 1480], "gas's_bonds_Å": [1.238], "nearest_contacts_Å": "O···Se 2.76, O···Se 2.86, O···Ge 3.02, O···Se 3.03, O···Se 3.12, O···Ge 3.32", "gas's_Bader_charge": -0.17, "gas's_share_of_its_free_spin": 0.93, "from_its_centre_to_the_untouched_film's_nearest_atom_Å": 2.12, "film's_largest_move_Å": "Se 0.94", "film's_strain_energy_eV": 0.47, "film's_bonds_changed": "none", "gas's_atoms_from_its_centre_Å": "O 0.51 -0.35 0.04; O -0.51 0.35 -0.04", "film's_atoms_within_4_Å_of_that_centre": "Se -1.41 -0.44 2.44; Se 2.32 1.07 -1.66; Ge 1.05 2.86 -0.65; Se -1.63 -0.37 -2.77; Se 0.59 -3.43 0.50; Se 0.72 3.06 1.70; Ge -1.13 1.94 2.80; Se -1.01 3.35 -1.71; Ge -0.72 1.73 -3.42"}}, "barrier_to_diffusion_eV": {"r²SCAN+rVV10": 0.83, "rev-vdW-DF2": 0.69, "PBE0-D3(BJ)": 0.88, "r²SCAN": 0.86}, "the_step_across_that_top_in_r²SCAN+rVV10": {"gas's_move_Å": 2.3, "film's_largest_move_Å": 0.8, "smallest_ring_found_that_the_gas_passes_through": "Ge₁₁Se₁₂", "top_above_the_minima_on_its_two_sides,_at_the_relaxations'_settings_eV": [0.07, 0.02]}}, "cell 2": {"search": "The potential tried 73 windows and relaxed 36 hops among 45 sites, in 31,021 force calls. The path repeats after 14.8 Å. DFT was run at 4 of its 10 tops, and at 2 of rival paths.", "highest_top": {"energy_above_the_free_gas_eV": {"r²SCAN+rVV10": 0.4, "rev-vdW-DF2": 0.43, "PBE0-D3(BJ)": 0.52, "r²SCAN": 0.6}, "r²SCAN+rVV10": {"it_is": "the highest of a few structures that were relaxed across the path, as no saddle converged near the proposed one", "zero-point_energy_above_the_free_gas's_eV": 0.02, "gas's_wavenumbers_per_cm": [80, 100, 140, 170, 1540], "gas's_bonds_Å": [1.233], "nearest_contacts_Å": "O···Se 3.01, O···Se 3.04, O···Se 3.16, O···Ge 3.17, O···Se 3.17, O···Se 3.46", "gas's_Bader_charge": -0.12, "gas's_share_of_its_free_spin": 0.96, "from_its_centre_to_the_untouched_film's_nearest_atom_Å": 2.47, "film's_largest_move_Å": "Se 0.83", "film's_strain_energy_eV": 0.37, "film's_bonds_changed": "none", "gas's_atoms_from_its_centre_Å": "O -0.40 -0.12 -0.46; O 0.40 0.12 0.46", "film's_atoms_within_4_Å_of_that_centre": "Se -2.21 0.11 1.95; Se 1.82 -1.25 -2.20; Se -0.26 3.21 0.15; Se 0.45 -2.91 1.36; Ge 2.25 -2.39 -0.13; Ge -2.24 2.39 1.24; Ge 3.58 0.08 -1.36; Se 3.71 -0.79 0.85"}}, "barrier_to_diffusion_eV": {"r²SCAN+rVV10": 0.66, "rev-vdW-DF2": 0.69, "PBE0-D3(BJ)": 0.71, "r²SCAN": 0.68}, "the_step_across_that_top_in_r²SCAN+rVV10": {"gas's_move_Å": 4.7, "film's_largest_move_Å": 0.8, "smallest_ring_found_that_the_gas_passes_through": "our search found none, but can miss a large one", "top_above_the_minima_on_its_two_sides,_at_the_relaxations'_settings_eV": [0.55, 0.26]}}, "cell 3": {"search": "The potential tried 73 windows and relaxed 42 hops among 35 sites, in 34,292 force calls. The path repeats after 14.7 Å. DFT was run at 1 of its 2 tops, and at 2 of rival paths. It found a dip beside the highest, and so searched on beyond that.", "highest_top": {"energy_above_the_free_gas_eV": {"r²SCAN+rVV10": 0.33, "rev-vdW-DF2": 0.3, "PBE0-D3(BJ)": 0.44, "r²SCAN": 0.56}, "r²SCAN+rVV10": {"it_is": "the highest of a few structures that were relaxed across the path, as no saddle converged near the proposed one", "zero-point_energy_above_the_free_gas's_eV": 0.03, "gas's_wavenumbers_per_cm": [120, 140, 140, 160, 1530], "gas's_bonds_Å": [1.235], "nearest_contacts_Å": "O···Se 2.88, O···Se 2.98, O···Se 3.04, O···Se 3.08, O···Se 3.09, O···Se 3.24", "gas's_Bader_charge": -0.15, "gas's_share_of_its_free_spin": 0.95, "from_its_centre_to_the_untouched_film's_nearest_atom_Å": 2.46, "film's_largest_move_Å": "Se 0.80", "film's_strain_energy_eV": 0.21, "film's_bonds_changed": "none", "gas's_atoms_from_its_centre_Å": "O 0.08 -0.55 -0.27; O -0.08 0.55 0.27", "film's_atoms_within_4_Å_of_that_centre": "Se 1.32 -0.95 2.42; Se 1.61 2.09 -1.50; Se -2.27 -1.67 1.37; Se -2.62 1.71 -1.06; Se -0.31 -1.18 -3.21; Ge -3.41 0.30 0.69; Se 3.03 -1.62 -1.06; Ge 0.88 0.88 -3.43; Ge 3.04 -2.11 1.30"}}, "barrier_to_diffusion_eV": {"r²SCAN+rVV10": 0.59, "rev-vdW-DF2": 0.56, "PBE0-D3(BJ)": 0.63, "r²SCAN": 0.64}, "the_step_across_that_top_in_r²SCAN+rVV10": {"gas's_move_Å": 6.8, "film's_largest_move_Å": 0.9, "smallest_ring_found_that_the_gas_passes_through": "our search found none, but can miss a large one", "top_above_the_minima_on_its_two_sides,_at_the_relaxations'_settings_eV": [0.58, 0.03]}}, "cell 4": {"search": "The potential tried 72 windows and relaxed 34 hops among 45 sites, in 32,862 force calls. The path repeats after 19.5 Å. DFT was run at 4 of its 11 tops, and at 0 of rival paths.", "highest_top": {"energy_above_the_free_gas_eV": {"r²SCAN+rVV10": 0.43, "rev-vdW-DF2": 0.47, "PBE0-D3(BJ)": 0.56, "r²SCAN": 0.65}, "r²SCAN+rVV10": {"it_is": "a converged saddle", "zero-point_energy_above_the_free_gas's_eV": 0.03, "gas's_wavenumbers_per_cm": [90, 100, 140, 180, 1560], "gas's_bonds_Å": [1.23], "nearest_contacts_Å": "O···Se 2.94, O···Se 2.97, O···Se 3.04, O···Se 3.06, O···Se 3.16, O···Ge 3.42", "gas's_Bader_charge": -0.1, "gas's_share_of_its_free_spin": 0.96, "from_its_centre_to_the_untouched_film's_nearest_atom_Å": 2.06, "film's_largest_move_Å": "Se 1.02", "film's_strain_energy_eV": 0.41, "film's_bonds_changed": "none", "gas's_atoms_from_its_centre_Å": "O -0.27 0.55 -0.01; O 0.27 -0.55 0.01", "film's_atoms_within_4_Å_of_that_centre": "Se 0.50 -0.10 -3.01; Se -2.23 -0.62 2.00; Se 1.50 -0.47 2.68; Se 1.83 2.64 0.13; Se 2.64 -0.09 -2.02; Ge 1.76 1.89 2.39; Se -3.23 -1.00 -1.59; Ge -1.66 1.21 3.43"}}, "barrier_to_diffusion_eV": {"r²SCAN+rVV10": 0.67, "rev-vdW-DF2": 0.69, "PBE0-D3(BJ)": 0.7, "r²SCAN": 0.68}, "the_step_across_that_top_in_r²SCAN+rVV10": {"gas's_move_Å": 6.3, "film's_largest_move_Å": 0.9, "smallest_ring_found_that_the_gas_passes_through": "Ge₁₃Se₁₃", "top_above_the_minima_on_its_two_sides,_at_the_relaxations'_settings_eV": [0.68, 0.11]}}, "cell 5": {"search": "The potential tried 71 windows and relaxed 15 hops among 27 sites, in 21,326 force calls. The path repeats after 14.8 Å. DFT was run at 1 of its 5 tops, and at 0 of rival paths.", "highest_top": {"energy_above_the_free_gas_eV": {"r²SCAN+rVV10": 0.23, "rev-vdW-DF2": 0.2, "PBE0-D3(BJ)": 0.34, "r²SCAN": 0.44}, "r²SCAN+rVV10": {"it_is": "the highest of a few structures that were relaxed across the path, as no saddle converged near the proposed one", "zero-point_energy_above_the_free_gas's_eV": 0.03, "gas's_wavenumbers_per_cm": [80, 90, 140, 170, 1570], "gas's_bonds_Å": [1.23], "nearest_contacts_Å": "O···Se 2.89, O···Se 3.05, O···Se 3.08, O···Se 3.19, O···Ge 3.44, O···Ge 3.68", "gas's_Bader_charge": -0.09, "gas's_share_of_its_free_spin": 0.97, "from_its_centre_to_the_untouched_film's_nearest_atom_Å": 2.5, "film's_largest_move_Å": "Se 0.47", "film's_strain_energy_eV": 0.22, "film's_bonds_changed": "none", "gas's_atoms_from_its_centre_Å": "O 0.24 -0.44 -0.36; O -0.24 0.44 0.36", "film's_atoms_within_4_Å_of_that_centre": "Se 0.10 1.71 -2.28; Se -1.78 -2.10 1.20; Se 2.21 -1.48 1.77; Se 0.33 1.01 3.45; Ge 2.42 1.18 -2.47; Se -3.77 0.32 -0.76; Se 3.51 1.59 -0.37; Ge 3.86 -0.68 0.28"}}, "barrier_to_diffusion_eV": {"r²SCAN+rVV10": 0.48, "rev-vdW-DF2": 0.43, "PBE0-D3(BJ)": 0.51, "r²SCAN": 0.49}, "the_step_across_that_top_in_r²SCAN+rVV10": {"gas's_move_Å": 6.4, "film's_largest_move_Å": 0.2, "smallest_ring_found_that_the_gas_passes_through": "Ge₁₀Se₁₀", "top_above_the_minima_on_its_two_sides,_at_the_relaxations'_settings_eV": [0.48, 0.44]}}}, "run_times": ["r²SCAN+rVV10 relaxation and vibrations of the free gas, in VASP (2 atoms): 442 s on 16 vCPUs (AMD EPYC).", "single points in r²SCAN+rVV10, then rev-vdW-DF2, then r²SCAN, then PBE0-D3(BJ), in VASP, 12 runs (2 to 104 atoms): 340 to 15,882 s each on 16 vCPUs (AMD EPYC, Intel Xeon).", "r²SCAN+rVV10 relaxation of the film alone, in VASP, 12 runs (102 atoms): 759 to 3,279 s each on 16 vCPUs (AMD EPYC, Intel Xeon).", "the search for sites and paths with the learned potential PET-MAD-S 1.6, 5 runs (104 atoms): 1,635 to 10,066 s each on 16 vCPUs (AMD EPYC, Intel Xeon).", "r²SCAN+rVV10 relaxation of the gas at a site, in VASP, 20 runs (104 atoms): 1,253 to 16,581 s each on 16 vCPUs (AMD EPYC, Intel Xeon).", "r²SCAN+rVV10 search for the saddle at a top, in VASP, 22 runs (104 atoms): 2,191 to 28,143 s each on 16 vCPUs (AMD EPYC, Intel Xeon).", "r²SCAN+rVV10 relaxations from both sides of the highest top, in VASP, 6 runs (104 atoms): 7,270 to 21,103 s each on 16 vCPUs (AMD EPYC).", "single points in r²SCAN+rVV10, in VASP, 10 runs (102 atoms): 740 to 2,070 s each on 16 vCPUs (AMD EPYC, Intel Xeon).", "r²SCAN+rVV10 vibrations of the gas in the held film, in VASP, 10 runs (104 atoms): 2,946 to 6,942 s each on 16 vCPUs (AMD EPYC, Intel Xeon).", "single points in VASP, with no result as it ran out of memory, 4 runs: 3,627 to 9,504 s each on 16 vCPUs (AMD EPYC, Intel Xeon).", "single points in r²SCAN+rVV10, then rev-vdW-DF2, then r²SCAN, then PBE0-D3(BJ), in VASP, 4 runs (104 atoms): 6,443 to 13,263 s each on 32 vCPUs (AMD EPYC, Intel Xeon)."]}